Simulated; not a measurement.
{"formula": "SnNb2O6", "space_group": "C2/c", "property": "relaxed structure and ground state", "method": {"name": "PBE", "program": "dft", "in_general": "The crystal is relaxed with density functional theory in a plane-wave PAW code, using PBE, a GGA functional, with spin. DFT starts from a learned potential's guess (PET-MAD or PET-OMat) where that lies near the starting structure, and from the starting structure too where the guess goes far. A few collinear magnetic orders are tried wherever a moment survives, and the relaxation keeps the starting symmetry unless such an order lowers it. All this is at 0 K, for perfectly ordered crystals, without zero-point energy, spin–orbit coupling, a Hubbard U or long-range dispersion forces."}, "structure": {"cell": {"a": 17.352, "b": 4.923, "c": 5.672, "beta": 92.12}, "sites": [["Sn", "4e", 0, 0.2268, 0.25], ["Nb", "8f", 0.1705, 0.2419, 0.6728], ["O", "8f", 0.0737, 0.0822, 0.5938], ["O", "8f", 0.1436, 0.4672, 0.9161], ["O", "8f", 0.2196, 0.0545, 0.3525]], "relaxed_in": "PBE", "starting_structure": "a measured one from the Crystallography Open Database", "before_relaxation": {"space_group": "C2/c", "cell": {"a": 17.093, "b": 4.877, "c": 5.558, "beta": 90.85}, "sites": [["Sn", "4e", 0, 0.2405, 0.25], ["Nb", "8f", 0.1699, 0.2419, 0.6723], ["O", "8f", 0.0731, 0.0799, 0.5987], ["O", "8f", 0.1426, 0.4581, 0.9308], ["O", "8f", 0.2192, 0.0632, 0.3527]]}}, "values": {"volume_Å3_per_atom": 13.45, "density_g_per_cm3": 5.49, "formation_energy_eV_per_atom": -2.373, "band_gap_eV": 1.9, "least_direct_gap_eV": 2.0, "magnetic_order": "none"}, "measured": ["Measured at an unlisted temperature: a = 17.093 Å, b = 4.877 Å, c = 5.558 Å and β = 90.85° (Ercit and Černý, The Canadian Mineralogist 26, 899, 1988; COD 9004194). The relaxed volume is 4.5% larger. In the measured cell, the relaxed fractional coordinates put every atom within 0.10 Å of its measured place."], "notes_on_the_results": {"notes": ["Relaxed SnNb₂O₆: space group C2/c, 18 atoms in the primitive cell, 13.45 Å³ per atom, 5.49 g/cm³", "Neighbours: Sn has 4 O (2 at 2.20 and 2 at 2.40 Å) [SnO₄, all to one side, with angles of 77, 80, 92 and 146°]. Nb has 6 O at 1.84 to 2.23 Å [NbO₆ octahedron, uneven bonds, angles 77 to 100°]. O1 has 1 Nb at 1.89 Å and 2 Sn at 2.20 and 2.40 Å. O2 has 2 Nb at 1.84 and 2.08 Å (152° apart). O3 has 3 Nb (1 at 1.96, 1 at 2.16 and 1 at 2.23 Å). The shortest Nb–Nb distance is 3.44 Å, Sn–Sn 3.61 Å and Sn–Nb 3.74 Å.", "Formation energy: −2.373 eV per atom, from grey Sn (space group Fd-3m), bcc Nb (space group Im-3m) and O₂ molecules.", "Magnetism: no moments survive from a start with parallel spins.", "Band gap (PBE): 1.90 eV, indirect, from the zone-boundary point k = (1, 0, 0) to a point near k = (0.99, 0.27, −0.16). The least direct gap is 2.00 eV, at a point near k = (0.98, 0.22, 0.06). Here k is in the reciprocal axes of the conventional cell."]}, "run_times": {"this_calculation": ["PBE single point, 2 runs (18 atoms): 10 s (36 k-points, spin-polarised) and 26 s (196 k-points) on 4 vCPUs.", "PBE relaxation (18 atoms, 36 k-points, 8 steps): 12 s on 4 vCPUs (AMD EPYC).", "PBE single point with band energies (18 atoms, 36 k-points, bands at 94 k-points): 9 s on 16 vCPUs (Intel Xeon).", "PBE single point with band energies (18 atoms, 36 k-points, bands at 30 k-points): 11 s on 4 vCPUs (Intel Xeon).", "Together these used 6.3 vCPU-minutes."]}}